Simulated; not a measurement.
{"formula": "Rb2MnF4", "space_group": "I4/mmm", "property": "magnetocrystalline anisotropy and orbital moments", "method": {"name": "r²SCAN with spin–orbit coupling, in the projected form, by second variation", "program": "dft", "known_error": "On insulators with first-row d³ or high-spin d⁵ ions in our tests, it missed the measured anisotropy by up to 0.35 meV per magnetic atom. On eight of those in the DFT code, second variation missed by up to 0.13 meV, which was half of that crystal's measured value, and gave the wrong sign for one with a tiny anisotropy. r²SCAN has no unique form for spins that can tilt. On 60 random magnets with small cells, in the DFT code but with older PAW data and coarser k-meshes, the spin–orbit part in its multicollinear form, which we trust less, differed from the projected form's by a median of 21%, and had the other sign for 6. In the projected form, second variation came within 10% of self-consistent runs for 56 of the 58 of those that had both."}, "notes": ["In the calculated order, spins are opposed in all of the Mn–Mn pairs at 4.24 Å and in none at 5.99 Å. The real crystal's pattern can be another.", "The anisotropy is for 0 K, and includes the dipolar energy. We haven't tested the orbital moments against measurements.", "An element's sites are numbered as they come in the structure.", "The remaining notes are on the crystal's structure and ground state.", "In our tests on five chlorides and bromides, the gap in r²SCAN with a U was up to 1.5 eV too narrow. We have tested no fluoride, whose gap may be several eV too narrow.", "r²SCAN+U can choose the wrong magnetic order, or give one to a crystal that really has none."], "structure": {"cell": {"a": 4.235, "c": 13.855}, "sites": [["Rb", "4e", 0, 0, 0.3534], ["Mn", "2a", 0, 0, 0], ["F", "4c", 0, 0.5, 0], ["F", "4e", 0, 0, 0.1526]], "relaxed_in": "r²SCAN+U (U = 1.7 eV on Mn)", "starting_structure": "a calculated one from the Materials Project"}, "values": {"anisotropy_constant_MJ_per_m3": 0.05, "anisotropy_energy_meV_per_magnetic_atom": 0.039, "easy_axis": "c", "hard_axis": "[1 −1 0]", "direction_is_clear_of_the_known_error": false, "orbital_moments_μB": {"spins along c": {"Mn": 0.002}, "spins along [110]": {"Mn": 0.002}}}, "ground_state": {"method": "r²SCAN+U", "program": "dft", "energy_above_hull_meV_per_atom": 0, "magnetic_order": "antiferromagnetic"}, "notes_on_the_results": {"notes": ["Spin–orbit coupling is added to the collinear state by second variation. In r²SCAN the spin moments within atomic spheres are Mn ±4.22, F2 ±0.04 μB. This calculation leaves out the U, so its moments and gap differ from the ground state's. Without spin–orbit coupling, and on a rough k-mesh, the gap is about 3.2 eV.", "The easiest direction comes out as c. Spins along [110] cost 0.0386 meV per magnetic atom more, and along [1 −1 0], the hardest, 0.0401. The barrier between the first two is K = 0.050 MJ/m³. K is less than semilocal functionals usually miss by in an insulator, so which direction is easier isn't settled. The order has less symmetry than the crystal, and this is for the domain whose spins are reversed by the shortest step along [1 −1 1] and kept by that along [111].", "In meV per magnetic atom, the energy along [110] less that along c is made of +0.0026 from spin–orbit coupling in second variation and +0.0360 from the dipolar fields between the atoms (without a sample's shape). Half the change in each element's spin–orbit energy is Rb +0.0012, Mn +0.0052, F −0.0035. That splits what two elements cause together equally between them, and would add up to the first part if second order were exact.", "Orbital moments are means over a site's atoms, projected on orthogonalised (Löwdin) atomic orbitals, in second variation, and positive where parallel to the atom's spin.", "The dipolar part is summed over the spin density of the run without spin–orbit coupling. It leaves out each atom's field on itself, taking an atom to be all the points that lie nearest to it. With touching spheres as the atoms, it would be +0.0357 meV per magnetic atom, in place of +0.0360.", "In its projected form, r²SCAN sees the spin density only along the direction that is being tested, so a tilt of the spins away from that direction has no exchange field.", "The finest k-mesh has 288 points, with a smearing of 0.05 eV. The directions are compared by their free energies at that smearing. The PAW data and the cutoff, of 627 eV, are the defaults of the DFT code."]}, "run_times": {"this_property": ["r²SCAN single point (14 atoms, 36 k-points, spin-polarised): 10 s on 4 vCPUs (Intel Xeon).", "NumPy and SciPy, dipolar sum over the spin density: 8 s on 4 vCPUs (Intel Xeon).", "r²SCAN single point with force-theorem magnetic anisotropy, continued from the converged state, 2 runs (14 atoms, 36 k-points, spin-polarised): 34 s and 99 s (288-point k-mesh for the non-self-consistent bands) on 4 vCPUs (Intel Xeon).", "Together these used 10 vCPU-minutes."]}}